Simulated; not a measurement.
{"formula": "Ir2Al9", "space_group": "P2_1/c", "property": "phonon spectrum", "method": {"name": "harmonic phonons by finite displacements in r²SCAN", "program": "The DFT code for the forces and phonopy 4.13 for the interpolation, with our own scripts for the force constants and sums", "known_error": "In our tests on crystals that r²SCAN makes metals without moments, the entropy at 298 K was typically 2% from the measured one and at worst 13% too low (13 crystals), the highest optical frequency at Γ, without any longitudinal shift, typically 4% and at worst 14% (14), and the zone's boundary wasn't tested."}, "notes": ["The force constants are from frozen waves at 8 distinct wavevectors, on a superlattice that is at least 12 Å across.", "The electrons are smeared by 0.15 eV, which weakens any anomaly that comes from the Fermi surface.", "The sums over the modes are given whether or not the crystal survives to each temperature, and leave out anharmonicity, thermal expansion and the electrons' part.", "The k-points can move a metal's low modes far: in our tests a denser mesh raised one by half in one metal, and made a large imaginary one real in another.", "An instability that the Fermi surface causes between the calculated wavevectors could be missed, as could a weak one to a uniform strain.", "The Debye temperature is that of a Debye spectrum with the same mean frequency, and can lie far from the usual one, which rests on the sound waves.", "The dispersion's lines are in the reciprocal axes of the conventional cell, and run from Γ up to the wave that doubles the primitive cell. A point with * is interpolated, which is least sure for the lowest branches, and can make a real mode imaginary.", "Wavevectors q are in the reciprocal axes of the conventional cell.", "The values leave out spin–orbit coupling."], "values": {"has_imaginary_modes": false, "highest_frequency_cm-1": 466, "optical_frequencies_at_gamma_cm-1": [42, 88, 98, 98, 114, 116, 122, 123, 127, 128, 134, 136, 139, 143, 149, 156, 169, 170, 177, 177, 183, 188, 188, 191, 191, 205, 213, 213, 218, 220, 220, 221, 227, 236, 244, 245, 254, 274, 274, 276, 282, 285, 293, 296, 303, 311, 313, 318, 319, 327, 330, 332, 347, 356, 362, 364, 370, 384, 384, 385, 420, 444, 466], "frequencies_at_zone_boundary_cm-1": {"q = (1/2, 0, 0)": [50, 79, 87, 88, 91, 107, 113, 116, 119, 122, 123, 128, 132, 140, 142, 146, 146, 149, 154, 157, 166, 169, 170, 181, 186, 191, 191, 198, 202, 205, 212, 216, 216, 223, 225, 228, 232, 241, 245, 249, 257, 277, 283, 287, 291, 292, 298, 301, 308, 311, 318, 324, 326, 329, 332, 338, 354, 364, 369, 373, 382, 391, 400, 402, 440, 462], "q = (0, 0, 1/2)": [57, 57, 68, 68, 80, 80, 102, 102, 121, 121, 123, 123, 129, 129, 139, 139, 150, 150, 161, 161, 168, 168, 181, 181, 189, 189, 197, 197, 205, 205, 216, 216, 221, 221, 227, 227, 236, 236, 253, 253, 270, 270, 272, 272, 288, 288, 299, 299, 308, 308, 323, 323, 334, 334, 345, 345, 353, 353, 363, 363, 383, 383, 404, 404, 459, 459], "q = (0, 1/2, 1/2)": [66, 66, 91, 91, 95, 95, 101, 101, 115, 115, 130, 130, 134, 134, 140, 140, 147, 147, 150, 150, 170, 170, 184, 184, 186, 186, 197, 197, 206, 206, 211, 211, 224, 224, 229, 229, 239, 239, 247, 247, 272, 272, 275, 275, 288, 288, 302, 302, 312, 312, 314, 314, 335, 335, 342, 342, 360, 360, 366, 366, 382, 382, 392, 392, 462, 462], "q = (1/2, 1/2, 1/2)": [68, 68, 103, 103, 109, 109, 114, 114, 115, 115, 130, 130, 136, 136, 144, 144, 146, 146, 156, 156, 159, 159, 175, 175, 188, 188, 198, 198, 202, 202, 209, 209, 212, 212, 238, 238, 243, 243, 250, 250, 266, 266, 282, 282, 287, 287, 306, 306, 311, 311, 314, 314, 339, 339, 341, 341, 355, 355, 358, 358, 386, 386, 401, 401, 452, 452], "q = (0, 1/2, 0)": [72, 72, 83, 83, 87, 87, 102, 102, 120, 120, 126, 126, 138, 138, 140, 140, 150, 150, 159, 159, 164, 164, 174, 174, 190, 190, 199, 199, 206, 206, 207, 207, 219, 219, 233, 233, 241, 241, 256, 256, 272, 272, 283, 283, 288, 288, 303, 303, 311, 311, 317, 317, 331, 331, 335, 335, 356, 356, 374, 374, 381, 381, 395, 395, 461, 461], "q = (1/2, 1/2, 0)": [73, 73, 94, 94, 106, 106, 116, 116, 126, 126, 129, 129, 138, 138, 142, 142, 150, 150, 155, 155, 161, 161, 162, 162, 188, 188, 199, 199, 207, 207, 211, 211, 215, 215, 226, 226, 241, 241, 258, 258, 270, 270, 284, 284, 290, 290, 301, 301, 312, 312, 319, 319, 329, 329, 338, 338, 350, 350, 375, 375, 382, 382, 398, 398, 452, 452], "q = (1/2, 0, 1/2)": [77, 77, 94, 94, 99, 99, 107, 107, 109, 109, 133, 133, 140, 140, 147, 147, 149, 149, 155, 155, 167, 167, 172, 172, 183, 183, 199, 199, 207, 207, 213, 213, 214, 214, 224, 224, 238, 238, 247, 247, 263, 263, 274, 274, 295, 295, 306, 306, 311, 311, 318, 318, 330, 330, 338, 338, 362, 362, 367, 367, 382, 382, 405, 405, 451, 451]}, "dispersion_cm-1": {"(ζ, 0, 0)": {"ζ = 0": [0, 0, 0, 42, 88, 98, 98, 114, 116, 122, 123, 127, 128, 134, 136, 139, 143, 149, 156, 169, 169, 177, 177, 183, 188, 188, 191, 191, 205, 213, 213, 218, 220, 220, 221, 227, 236, 244, 245, 254, 274, 274, 276, 282, 285, 293, 296, 303, 311, 313, 317, 319, 327, 330, 332, 347, 356, 362, 364, 370, 383, 384, 385, 420, 444, 466], "ζ = 1/4*": [44, 47, 47, 80, 96, 105, 111, 115, 117, 119, 121, 124, 125, 133, 138, 141, 147, 151, 161, 163, 168, 171, 171, 184, 186, 186, 192, 197, 202, 212, 213, 216, 217, 221, 222, 230, 232, 244, 245, 250, 266, 275, 281, 282, 290, 291, 297, 304, 311, 312, 317, 319, 327, 329, 334, 342, 354, 364, 366, 374, 383, 387, 387, 415, 442, 464], "ζ = 1/2": [50, 79, 87, 88, 91, 107, 113, 116, 119, 122, 123, 128, 132, 140, 142, 146, 146, 149, 154, 157, 166, 169, 170, 181, 186, 191, 191, 198, 202, 205, 212, 216, 216, 223, 225, 228, 232, 241, 245, 249, 257, 277, 283, 287, 291, 292, 298, 301, 308, 311, 318, 324, 326, 329, 332, 338, 354, 364, 369, 373, 382, 391, 400, 402, 440, 462]}, "(0, ζ, 0)": {"ζ = 0": [0, 0, 0, 42, 88, 98, 98, 114, 116, 122, 123, 127, 128, 134, 136, 139, 143, 149, 156, 169, 169, 177, 177, 183, 188, 188, 191, 191, 205, 213, 213, 218, 220, 220, 221, 227, 236, 244, 245, 254, 274, 274, 276, 282, 285, 293, 296, 303, 311, 313, 317, 319, 327, 330, 332, 347, 356, 362, 364, 370, 383, 384, 385, 420, 444, 466], "ζ = 1/4*": [45, 48, 57, 76, 85, 98, 99, 110, 111, 120, 122, 129, 133, 136, 140, 141, 142, 150, 157, 165, 167, 170, 177, 177, 188, 189, 191, 201, 203, 209, 212, 212, 220, 220, 224, 233, 243, 244, 246, 256, 272, 274, 278, 284, 287, 290, 298, 306, 309, 314, 316, 318, 327, 330, 334, 344, 355, 359, 368, 374, 382, 383, 385, 412, 450, 466], "ζ = 1/2": [72, 72, 83, 83, 87, 87, 102, 102, 120, 120, 126, 126, 138, 138, 140, 140, 150, 150, 159, 159, 164, 164, 174, 174, 190, 190, 199, 199, 206, 206, 207, 207, 219, 219, 233, 233, 241, 241, 256, 256, 272, 272, 283, 283, 288, 288, 303, 303, 311, 311, 317, 317, 331, 331, 335, 335, 356, 356, 374, 374, 381, 381, 395, 395, 461, 461]}, "(0, 0, ζ)": {"ζ = 0": [0, 0, 0, 42, 88, 98, 98, 114, 116, 122, 123, 127, 128, 134, 136, 139, 143, 149, 156, 169, 169, 177, 177, 183, 188, 188, 191, 191, 205, 213, 213, 218, 220, 220, 221, 227, 236, 244, 245, 254, 274, 274, 276, 282, 285, 293, 296, 303, 311, 313, 317, 319, 327, 330, 332, 347, 356, 362, 364, 370, 383, 384, 385, 420, 444, 466], "ζ = 1/4*": [30, 37, 57, 57, 78, 90, 94, 117, 117, 121, 123, 126, 129, 132, 138, 140, 148, 150, 156, 164, 169, 173, 180, 184, 187, 188, 191, 196, 203, 212, 215, 216, 219, 220, 224, 229, 237, 239, 247, 257, 270, 272, 274, 277, 287, 291, 298, 303, 308, 309, 320, 324, 328, 331, 337, 348, 355, 359, 363, 368, 380, 385, 393, 414, 450, 465], "ζ = 1/2": [57, 57, 68, 68, 80, 80, 102, 102, 121, 121, 123, 123, 129, 129, 139, 139, 150, 150, 161, 161, 168, 168, 181, 181, 189, 189, 197, 197, 205, 205, 216, 216, 221, 221, 227, 227, 236, 236, 253, 253, 270, 270, 272, 272, 288, 288, 299, 299, 308, 308, 323, 323, 334, 334, 345, 345, 353, 353, 363, 363, 383, 383, 404, 404, 459, 459]}}, "density_of_states": {"bin_width_cm-1": 25, "percent_of_modes": [0, 0, 3, 5, 8, 11, 8, 7, 10, 7, 5, 6, 9, 6, 6, 5, 1, 1, 2]}, "mean_frequency_cm-1": 232, "mean_frequency_by_element_cm-1": {"Ir": 139, "Al": 253}, "debye_temperature_of_the_mean_frequency_K": 445, "widest_gap_cm-1": 20, "branch_groups": [{"branches": 64, "range_cm-1": [0, 420], "kinetic_energy_percent": {"Al": 81, "Ir": 19}}, {"branches": 2, "range_cm-1": [440, 466], "kinetic_energy_percent": {"Al": 98}}], "zero_point_energy_meV_per_atom": 43.2, "vibrational_free_energy_meV_per_atom": {"50 K": 43, "100 K": 41, "200 K": 28, "298 K": 5, "600 K": -105, "1000 K": -310}, "vibrational_entropy_J_per_K_mol_atoms": {"50 K": 1.7, "100 K": 6.9, "200 K": 17.9, "298 K": 26.3, "600 K": 42.6, "1000 K": 55.1}, "isochoric_heat_capacity_J_per_K_mol_atoms": {"50 K": 4.1, "100 K": 11.7, "200 K": 19.5, "298 K": 22.2, "600 K": 24.2, "1000 K": 24.7}, "isochoric_specific_heat_at_298_K_J_per_g_K": 0.389, "mean_on_site_force_constant_N_per_m": {"Ir": 260, "Al": 116}, "rms_displacement_along_one_axis_at_298_K_Å": {"Ir": 0.056, "Al": 0.094}, "rms_displacement_along_one_axis_at_0_K_Å": {"Ir": 0.027, "Al": 0.055}, "rms_displacement_by_axis_at_298_K_Å": {"Ir": {"a": 0.056, "b": 0.056, "c": 0.057}, "Al": {"a": 0.094, "b": 0.088, "c": 0.098}}}, "structure": {"cell": {"a": 6.356, "b": 6.434, "c": 8.709, "beta": 95.09}, "sites": [["Ir", "4e", 0.2637, 0.1232, 0.8312], ["Al", "2a", 0, 0, 0], ["Al", "4e", 0.0984, 0.714, 0.2258], ["Al", "4e", 0.2142, 0.1045, 0.5393], ["Al", "4e", 0.3879, 0.6933, 0.4983], ["Al", "4e", 0.4023, 0.0198, 0.272]], "relaxed_in": "r²SCAN", "starting_structure": "a measured one from the Crystallography Open Database"}, "ground_state": {"method": "r²SCAN", "program": "dft", "energy_above_hull_meV_per_atom": 0, "magnetic_order": "none"}, "notes_on_the_results": {"notes": ["The zone's boundary is listed only where a wave doubles the cell. The softest mode there has 98% of its kinetic energy on Al. Al moves furthest."]}, "run_times": {"this_property": ["r²SCAN single point, 159 runs: from 13 s (22 atoms, 128 k-points) to 77 s (44 atoms, 4×4×4 k-mesh) on 16 vCPUs (AMD EPYC), summing to 1.9 h.", "phonopy, phonon spectrum and thermal properties from given force constants (22 atoms): 2 s on 4 vCPUs (AMD EPYC).", "phonopy, phonon density of states from given force constants (22 atoms): 2 s on 4 vCPUs (AMD EPYC).", "phonopy, phonon dispersion from given force constants (22 atoms): 2 s on 4 vCPUs (AMD EPYC).", "Together these used 31 vCPU-hours."]}}